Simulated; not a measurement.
{"subject": "Diffusion of one Ni adatom on Zn(0001)", "series": ["Adatoms on Zn(0001), in which the adatom changes", "Ni adatoms on metals' close-packed faces, in which the substrate's metal changes"], "substrate": "The cell has Zn₆₄ and one adatom, in 10.38 × 10.38 Å at 60°, and is 22.8 Å high. It was cut from the hcp crystal (a = 2.594 Å in r²SCAN+rVV10, and r²SCAN+rVV10's c/a of 1.881), with close-packed rows along x, and its lowest 32 atoms are held. The clean slab was relaxed in each semilocal method, also from one random shake, which found nothing lower by over 0.02 eV. No other reconstruction was tried, whatever the real face does.", "method": {"r²SCAN+rVV10": "Plane-wave PAW in the DFT code, with a cutoff of 510 eV (the middle of a smooth one), 3 × 3 k-points centred on Γ, Gaussian smearing of 0.15 eV extrapolated to zero, and a dipole correction. Sites and saddles were run without spin, unless a test of each found a lower magnetic state. Each site and saddle is converged to 0.03 eV/Å on DFT's own forces, and each saddle's DFT curvature along its path is negative or nearly zero, unless a doubt says otherwise. Forces had an SCF tolerance of 1e-6 eV an atom, which is looser than the default. Each energy had the default, and the program's search for lower electronic states.", "PBEsol": "Converged in the same way at its own lattice constant (+0.1%), with a cutoff of 420 eV. r²SCAN+rVV10's points didn't give its barriers, so it had a search of its own, from those paths.", "RPBE": "Converged in the same way at its own lattice constant (+3.2%), with a cutoff of 420 eV. Its points began at r²SCAN+rVV10's, and it had no search of its own for other sites or paths.", "search": "The learned potential PET-OMat-S v1.0.0 and then PET-OMAD-S v1.0.0, corrected to this case's 28 r²SCAN+rVV10 points, proposed the structures. From 6 unlike places it found 3 sites and traced 3 paths between sites, and 4 exchanges with one surface atom, of which DFT followed the lowest if it came within about 0.6 eV of the hops. Every energy here is DFT's, but which sites a saddle joins, and the stability of each point in other directions, rest on that corrected potential.", "left_out": "The energies have no zero-point or thermal part, and no spin–orbit coupling. The cell is neutral, and the surface has no defects but those named."}, "known_errors": ["Against 87 measured barriers on flat faces, mostly of metals, r²SCAN+rVV10's median error is 26% (0.08 eV), more often too high than too low, which misses our mark of 20%. Between cases that share an adatom or a substrate and differ by over 0.1 eV, it has the right order in 169 of 186 pairs, with a mean error of 47% of the mean difference. The measurements have errors too, and those of different laboratories sometimes differ severalfold. On the 67 that all three have, the median errors are 25% in r²SCAN+rVV10, 26% in PBEsol and 19% in RPBE.", "Against 26 measured adsorption energies of metal atoms, nearly all on metals, r²SCAN+rVV10's median error is 26% (0.53 eV; always guessing the measured median gives 15%), and it binds too strongly in 21. That misses our mark of 10%.", "A harder search from other starts, begun on another potential, was made for 24 random cases of this sort. It changed none of 31 barriers by over 0.03 eV, and 2 more had a value in only one of the searches. Rearranged structures are only met by chance, and it met one over 0.1 eV below the usual search's lowest in 1 of those cases. In one its lowest site was 1.6 eV (20%) higher.", "In 15 random cases on flat metals, two more layers with a finer k-mesh and more vacuum changed barriers by a mean of 0.01 eV (2% of their mean size) and at most 0.03 eV, and adsorption energies by a mean of 0.04 eV (1% or less of their mean size) and at most 0.14 eV. In 1 case the larger cell gave no barrier. In one more the two cells' lowest sites were unlike structures, 2.8 eV apart.", "In 11 random cases on flat metals, a wider cell changed barriers by a mean of 0.01 eV (3% of their mean size) and at most 0.07 eV, and adsorption energies by a mean of 0.04 eV (1% of their mean size) and at most 0.11 eV. In one more the two cells' lowest sites were unlike structures, 1.1 eV apart."], "meanings": "An adsorption energy is from the clean slab and the free atom, and is negative where the atom binds. A barrier for hopping is the highest saddle on the lowest route that was found from the adatom's lowest site to a copy of it, less that site's energy. A structure counts as rearranged, and not as a site, if an atom of the slab has left its place, or if the adatom lies over 2 Å below where it would touch the slab from above (by covalent radii). In an exchange the adatom takes a surface atom's place, and that atom becomes the adatom. Its barrier also counts from the lowest site.", "doubts": ["Some of these results are doubtful; see the notes after them."], "energies_eV": {"barrier for hopping, in the easiest direction": {"r²SCAN+rVV10": 0.028, "PBEsol": 0.009, "RPBE": 0.107}, "barrier for exchange with a surface atom": {"r²SCAN+rVV10": 0.576, "PBEsol": 0.504, "RPBE": 0.498}, "adsorption energy": {"r²SCAN+rVV10": -2.671, "PBEsol": -3.42, "RPBE": -2.541}, "energy after an exchange, from the adatom's lowest site": {"r²SCAN+rVV10": -1.718}}, "agreement_between_methods": ["The barrier for hopping spans 0.098 eV among these 3 methods, or 204% of their mean size.", "The adsorption energy spans 0.879 eV among these 3 methods, or 31% of their mean size.", "Of the easiest hop and exchange, the easiest hop is lower in r²SCAN+rVV10, PBEsol and RPBE.", "They agree on the sign of each energy that more than one of them gives."], "rates_per_second": {"about": "At 25, 100, 250 and 400 °C, for crossing one copy of that saddle from the site that its barrier counts from, by transition-state theory with no tunnelling or recrossing. The prefactors haven't been checked against measurements, and an error of 0.1 eV in a barrier changes a rate 49-fold at 25 °C and 5.6-fold at 400 °C.", "hopping, in the easiest direction": {"prefactor": "6.2e12, 7.8e12, 1.1e13, 1.4e13 (assumed to be kT/h, so these rates may be tenfold off or more)", "note": "The barrier is under 3 kT from 25 °C in r²SCAN+rVV10 and PBEsol, and from 250 °C in RPBE. The motion is then no longer by separate hops, and the rate is only a scale.", "r²SCAN+rVV10": "2.1e12, 3.3e12, 5.9e12, 8.7e12", "PBEsol": "4.4e12, 5.9e12, 8.9e12, 1.2e13", "RPBE": "9.7e10, 2.8e11, 1.0e12, 2.2e12", "fastest_over_slowest": "45, 21, 8.8, 5.4"}, "exchange with a surface atom": {"prefactor": "6.2e12, 7.8e12, 1.1e13, 1.4e13 (assumed to be kT/h, so these rates may be tenfold off or more)", "r²SCAN+rVV10": "1.1e3, 1.3e5, 3.1e7, 6.8e8", "PBEsol": "1.9e4, 1.2e6, 1.5e8, 2.4e9", "RPBE": "2.4e4, 1.5e6, 1.7e8, 2.6e9", "fastest_over_slowest": "21, 11, 5.6, 3.8"}}, "routes_in_r²SCAN+rVV10": {"barrier for hopping, in the easiest direction": "Routes of this height span the whole plane. On the corrected potential one of them has 4 moves, of 1.0, 1.0, 0.5 and 0.5 Å, and advances by (2.6, 0.0) Å.", "barrier for exchange with a surface atom": "On the corrected potential the Zn atom that is pushed out ends 0.7 Å from where the adatom was."}, "sites_and_saddles_in_r²SCAN+rVV10": {"lowest site": {"nearest_neighbours_A": "1 Zn at 2.16, 2 Zn at 2.42", "height_over_the_clean_slab's_outermost_atom_A": 1.18, "most_displaced_atom_of_the_slab": "Zn, by 0.91 Å, with its neighbours 1 Ni at 2.16, 2 Zn at 2.39, 1 Zn at 2.54, 2 Zn at 2.56 Å", "adatom's_Bader_charge_e": -0.23, "adatom's_Hirshfeld_moment_muB": 0.0, "change_in_the_work_function_eV": -0.08, "atoms_around_the_adatom_A": "Ni 0.00 0.00 0.00; Zn 0.70 -0.40 -2.00; Zn -2.27 -0.18 -0.82; Zn -0.98 2.05 -0.83; Zn -0.90 -2.34 -0.85; Zn 1.58 1.96 -0.85; Zn 1.67 -2.48 -0.87; Zn 2.99 -0.21 -0.87; Zn -0.96 0.56 -3.67"}, "saddle of the hop": {"energy_over_the_lowest_site_eV": 0.028, "place": "0.3 Å from a bridge", "nearest_neighbours_A": "1 Zn at 2.22, 1 Zn at 2.28, 2 Zn at 2.48", "height_over_the_clean_slab's_outermost_atom_A": 1.41, "most_displaced_atom_of_the_slab": "Zn, by 0.48 Å", "adatom's_Bader_charge_e": -0.22, "adatom's_Hirshfeld_moment_muB": 0.0, "change_in_the_work_function_eV": -0.17, "adatom's_rough_share_of_the_motion_along_the_path": 0.4, "atoms_around_the_adatom_A": "Ni 0.00 0.00 0.00; Zn 1.23 0.01 -1.85; Zn -1.73 0.01 -1.48; Zn -0.28 2.20 -1.11; Zn -0.27 -2.18 -1.15; Zn 2.34 -2.26 -1.37; Zn 2.34 2.27 -1.37; Zn 3.67 0.01 -1.42; Zn -2.89 -2.27 -1.43; Zn -0.28 0.76 -3.87; Zn -2.89 2.28 -1.43"}, "saddle of the exchange": {"energy_over_the_lowest_site_eV": 0.576, "nearest_neighbours_A": "1 Zn at 2.21, 2 Zn at 2.29", "height_over_the_clean_slab's_outermost_atom_A": 1.2, "most_displaced_atom_of_the_slab": "Zn, by 1.71 Å, with its neighbours 1 Ni at 2.21, 2 Zn at 2.45 Å", "adatom's_Bader_charge_e": -0.22, "adatom's_Hirshfeld_moment_muB": 0.0, "change_in_the_work_function_eV": 0.16, "adatom's_rough_share_of_the_motion_along_the_path": 0.41, "atoms_around_the_adatom_A": "Ni 0.00 0.00 0.00; Zn -1.91 1.10 0.18; Zn 0.33 -1.74 -1.45; Zn 1.68 0.59 -1.45; Zn -2.13 -1.38 -0.84; Zn 0.13 2.54 -0.84; Zn 2.90 -1.67 -1.19; Zn -1.04 -0.88 -3.59; Zn 0.24 1.35 -3.59; Zn -3.74 0.63 -1.37; Zn -2.41 2.93 -1.37; Zn 1.55 -0.89 -3.72; Zn -1.09 -3.85 -1.24; Zn 2.79 2.88 -1.24"}, "end of the exchange": {"energy_over_the_lowest_site_eV": -1.718, "nearest_neighbours_A": "1 Zn at 2.31, 2 Zn at 2.54, 3 Zn at 2.55, 2 Zn at 2.56, 2 Zn at 2.58", "height_over_the_clean_slab's_outermost_atom_A": -0.29, "most_displaced_atom_of_the_slab": "Zn, by 2.02 Å, with its neighbours 1 Ni at 2.31 Å", "place": "in the place of the atom that it pushed out", "adatom's_Bader_charge_e": -0.4, "adatom's_Hirshfeld_moment_muB": 0.0, "change_in_the_work_function_eV": 0.12, "atoms_around_the_adatom_A": "Ni 0.00 0.00 0.00; Zn -0.35 -0.13 2.28; Zn -1.32 0.75 -2.04; Zn -0.02 -1.51 -2.04; Zn 2.53 -0.01 0.29; Zn 1.25 2.20 0.29; Zn 1.29 0.75 -2.07; Zn 1.26 -2.21 0.29; Zn -1.28 2.20 0.29; Zn -1.29 -2.21 0.29; Zn -2.57 -0.01 0.29; Zn 2.58 -1.50 -2.18; Zn -0.02 2.98 -2.18; Zn -2.61 -1.50 -2.18"}, "other site 1": {"energy_over_the_lowest_site_eV": 0.008, "nearest_neighbours_A": "1 Zn at 2.16, 2 Zn at 2.40", "height_over_the_clean_slab's_outermost_atom_A": 1.25, "most_displaced_atom_of_the_slab": "Zn, by 0.82 Å", "adatom's_Bader_charge_e": -0.23, "adatom's_Hirshfeld_moment_muB": 0.0, "change_in_the_work_function_eV": -0.1, "atoms_around_the_adatom_A": "Ni 0.00 0.00 0.00; Zn 0.64 0.36 -2.03; Zn -2.23 0.20 -0.87; Zn -0.93 -2.04 -0.87; Zn -0.86 2.37 -0.89; Zn 1.63 -1.94 -0.90; Zn 1.73 2.49 -1.05; Zn 3.03 0.24 -1.05; Zn -0.94 1.01 -3.82; Zn 0.41 -1.33 -3.82"}}, "in_the_other_searches": {"PBEsol": {"lowest site": {"place": "a bridge", "nearest_neighbours_A": "2 Zn at 2.25, 1 Zn at 2.47, 1 Zn at 2.48", "size_of_the_adatom's_moment_muB": 0.0}, "saddle of the easiest hop": {"nearest_neighbours_A": "1 Zn at 2.18, 1 Zn at 2.33, 1 Zn at 2.44, 1 Zn at 2.52", "size_of_the_adatom's_moment_muB": 0.0}}}, "clean_surface": {"work_function_eV": {"r²SCAN+rVV10": 3.97, "PBEsol": 3.94, "RPBE": 3.68}, "top_layer's_d_band_centre_from_the_Fermi_level_eV": {"r²SCAN+rVV10": {"Zn": -7.55}}}, "free_atom": {"moment_muB": {"r²SCAN+rVV10": 2.0, "PBEsol": 2.0, "RPBE": 2.0}}, "notes_on_the_results": {"doubts": ["At the lowest site one of the slab's atoms has moved by 0.9 Å, so the adatom is partly embedded or the surface has buckled under it."]}, "run_times": ["r²SCAN+rVV10 relaxation of a bulk metal in the DFT code (2 atoms): 10 s on 8 vCPUs (AMD EPYC).", "r²SCAN+rVV10 relaxation of a clean slab (64 atoms): 138 s on 16 vCPUs (AMD EPYC).", "search for sites and paths on the learned potential PET-OMat-S v1.0.0 (65 atoms): 141 s on 8 vCPUs (AMD EPYC).", "r²SCAN+rVV10 single points that steer the search in the DFT code, 7 runs (65 atoms): 12 to 23 s each on one H100.", "search for sites and paths on the learned potential PET-OMAD-S v1.0.0, corrected to the DFT points so far, 7 runs (65 atoms): 259 to 442 s each on 8 vCPUs (AMD EPYC, Intel Xeon).", "r²SCAN+rVV10 points that settle a minimum, and its search for lower states, in the DFT code, 4 runs (65 atoms): 27 to 35 s each on one H100.", "r²SCAN+rVV10 points that settle a saddle, and its search for lower states, in the DFT code, 3 runs (65 atoms): 30 to 39 s each on one H100.", "r²SCAN+rVV10 single point of a clean slab, with the search for lower states, in the DFT code (64 atoms): 334 s on 16 vCPUs (AMD EPYC 9755).", "r²SCAN+rVV10 states of a free atom in the DFT code (1 atoms): 150 s on 8 vCPUs (AMD EPYC).", "PBEsol relaxation of a bulk metal in the DFT code (2 atoms): 8 s on 8 vCPUs (AMD EPYC).", "PBEsol relaxation of a clean slab, 2 runs (64 atoms): 14 to 156 s each on 16 vCPUs (AMD EPYC).", "PBEsol single point of a clean slab, with the search for lower states, in the DFT code (64 atoms): 84 s on 16 vCPUs (AMD EPYC).", "PBEsol states of a free atom in the DFT code (1 atoms): 58 s on 8 vCPUs (AMD EPYC).", "PBEsol points that settle a minimum, and its search for lower states, in the DFT code, 4 runs (65 atoms): 19 to 33 s each on one H100.", "PBEsol points that settle a saddle, and its search for lower states, in the DFT code, 3 runs (65 atoms): 30 to 42 s each on one H100.", "PBEsol single points that steer the search in the DFT code (65 atoms): 14 s on one H100.", "RPBE relaxation of a bulk metal in the DFT code (2 atoms): 8 s on 8 vCPUs (AMD EPYC).", "RPBE relaxation of a clean slab, 2 runs (64 atoms): 20 to 102 s each on 16 vCPUs (AMD EPYC, Intel Xeon).", "RPBE single point of a clean slab, with the search for lower states, in the DFT code (64 atoms): 134 s on 16 vCPUs (Intel Xeon).", "RPBE states of a free atom in the DFT code (1 atoms): 18 s on 8 vCPUs (AMD EPYC).", "RPBE points that settle a minimum, and its search for lower states, in the DFT code, 3 runs (65 atoms): 24 to 47 s each on one H100.", "RPBE points that settle a saddle, and its search for lower states, in the DFT code, 3 runs (65 atoms): 32 to 62 s each on one H100."]}